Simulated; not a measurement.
{"formula": "SnP2Se3S3", "space_group": "R3", "property": "electric field gradients and quadrupole couplings", "method": {"name": "r²SCAN+rVV10", "program": "dft", "known_error": "In our tests on 74 crystals, 83 quadrupole couplings of various elements lay typically 10% from the measured ones, and within 25% four times in five, though small ones can be far off."}, "notes": ["The gradients are for atoms at rest. Vzz is the tensor's principal value of largest size. A coupling is the size of eQVzz/h, for the isotope's tabulated quadrupole moment Q (Stone, IAEA, INDC(NDS)-0833, 2021). A site's number counts its element's sites in the structure's order.", "Spin–orbit coupling is left out, which can move the gradients at and beside Sn. In our tests it moved some heavy elements' by next to nothing, and Bi's in Bi₂Se₃ by over half."], "caution": "Some of these results are doubtful; see the notes after them.", "values": {"sites": {"Sn": {"Vzz_1e21_V_per_m2": -1.09, "asymmetry": 0.0}, "P1": {"Vzz_1e21_V_per_m2": -0.37, "asymmetry": 0.0}, "P2": {"Vzz_1e21_V_per_m2": -0.16, "asymmetry": 0.0}, "Se": {"Vzz_1e21_V_per_m2": -41.5, "asymmetry": 0.96}, "S": {"Vzz_1e21_V_per_m2": 17.2, "asymmetry": 0.99, "isotope": "33S", "quadrupole_coupling_size_MHz": 28.9, "highest_NQR_line_MHz": 16.7}}}, "structure": {"cell": {"a": 6.201, "c": 19.851}, "sites": [["Sn", "3a", 0, 0, 0], ["P", "3a", 0, 0, 0.2784], ["P", "3a", 0, 0, 0.3908], ["Se", "9b", 0.002, 0.3275, 0.7542], ["S", "9b", 0.0284, 0.6873, 0.917]], "relaxed_in": "r²SCAN+rVV10", "starting_structure": "a calculated one, made by putting other elements into a structure from the Materials Project or the Crystallography Open Database and relaxing it with the learned potential PET-OMat"}, "ground_state": {"method": "r²SCAN+rVV10", "program": "dft", "energy_above_hull_meV_per_atom": 8, "magnetic_order": "none"}, "notes_on_the_results": {"notes": ["By Löwdin's projections, S's p orbital along the axis of Vzz holds 1.15 electrons, and the two across it 1.67 each on average. These counts move charge from anions to cations, so they compare only between sites with like neighbours, and to about 0.03 electron. In our tests such counts followed large changes of a gradient, but not always those of about 10%.", "Where the asymmetry is near 1, Vzz's sign and axis say little.", "The remaining notes are on the crystal's structure and ground state.", "At its size, the gap in r²SCAN+rVV10 is typically 20 to 40% too narrow, by our tests, and can be under half the real one."]}, "run_times": {"this_property": ["r²SCAN+rVV10 single point with electric field gradients (9 atoms, 196 k-points): 33 s on 4 vCPUs (AMD EPYC).", "r²SCAN+rVV10 single point (9 atoms, 196 k-points): 41 s on 4 vCPUs (AMD EPYC).", "Together these used 4.9 vCPU-minutes."]}}